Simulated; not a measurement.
{"formula": "ZnCrTi(PO4)3", "space_group": "R3c", "property": "effective masses", "method": {"name": "r²SCAN+U without spin–orbit coupling or phonons, as the bare bands' conductivity masses, averaged over each edge's carriers at 300 K", "program": "The DFT code and BoltzTraP2 26.3.1"}, "notes": ["A carrier's mass is the harmonic mean over directions.", "The distance to the next band is the least at one k-point, among the states within 0.1 eV of the edge.", "A density-of-states mass is that of one band with both spins which would hold as many carriers.", "The moments are held in their order, which a real crystal may have lost at 300 K. Another order, even of nearly the same energy, can halve or double a heavy mass.", "These masses can depend strongly on the U, and with the same U two codes differed by a quarter in one of our tests. Real carriers in such a crystal may hop as small polarons, which are left out.", "Coordinates of k are in the reciprocal axes of the conventional cell.", "The remaining notes are on the crystal's structure and ground state.", "In our tests on oxides, the gap in r²SCAN with a U missed measured ones by 0.5 eV on average, and was about as often too wide as too narrow.", "r²SCAN+U can choose the wrong magnetic order, or give one to a crystal that really has none."], "caution": "Some of these results are doubtful; see the notes after them.", "structure": {"cell": {"a": 8.516, "c": 20.511}, "sites": [["Zn", "6a", 0, 0, 0.0003], ["Cr", "6a", 0, 0, 0.1399], ["Ti", "6a", 0, 0, 0.3549], ["P", "18b", 0.0003, 0.2936, 0.2476], ["O", "18b", 0.0051, 0.1925, 0.3093], ["O", "18b", 0.0209, 0.1835, 0.9232], ["O", "18b", 0.1412, 0.4685, 0.8537], ["O", "18b", 0.1668, 0.4852, 0.2417]], "relaxed_in": "r²SCAN+U (U = 1 eV on Cr and 1.4 eV on Ti)", "starting_structure": "a calculated one from the Materials Project"}, "values": {"electron_mass_mₑ": 30, "electron_masses_by_direction_mₑ": {"in the ab plane": 36, "along c": 23}, "electron_density_of_states_mass_mₑ": 16, "effective_density_of_conduction_states_at_300_K_per_cm3": 1.7e+21, "conduction_bottom_at": "Γ", "distance_to_the_next_conduction_band_of_its_spin_eV": 0.0, "distance_to_the_conduction_bottom_of_the_other_spin_eV": 0.01, "hole_mass_mₑ": 7.7, "hole_masses_by_direction_mₑ": {"in the ab plane": 6.8, "along c": 10}, "hole_density_of_states_mass_mₑ": 7.3, "effective_density_of_valence_states_at_300_K_per_cm3": 5e+20, "valence_top_at": "zone-boundary point k = (0, 0.5, 1)", "distance_to_the_next_valence_band_of_its_spin_eV": 0.0, "distance_to_the_valence_top_of_the_other_spin_eV": 0.75}, "ground_state": {"method": "r²SCAN+U", "program": "dft", "energy_above_hull_meV_per_atom": 8, "magnetic_order": "ferromagnetic", "kind_of_order_is_decided_in_this_method": false}, "notes_on_the_results": {"notes": ["The remaining notes are on the crystal's structure and ground state.", "The magnetic order is undecided, since the lowest states are too close to rank with confidence.", "The gap depends on the order: in r²SCAN+U and on the same k-points, another state, with opposed spins and no net moment, has a gap that is 0.08 eV wider."], "on_the_method": {"known_error": "We have no test on magnets or on bands as narrow as its electrons' and holes', whose masses depend strongly on the functional and the U, and whose real carriers often hop as small polarons."}}, "run_times": {"this_property": ["r²SCAN+U single point with band energies, 5 runs (36 atoms, 128 k-points, spin-polarised): from 52 s (bands at 19 k-points) to 4.4 min (bands at 320 k-points) on 16 vCPUs (AMD EPYC), summing to 14 min.", "BoltzTraP2, band interpolation and Boltzmann transport (36 atoms, 17 bands, 254 irreducible k-points): 4 s on 4 vCPUs (AMD EPYC).", "Together these used 3.7 vCPU-hours."]}}